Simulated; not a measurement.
{"formula": "Ba2UO3N", "space_group": "Immm", "property": "magnetic ordering temperature, exchange couplings and magnons", "method": {"name": "r²SCAN fit to collinear orders' energies, with a classical Monte Carlo", "program": "The DFT code and UppASD 6.0.2", "known_error": "Our tests had too few crystals with such spins to give its error."}, "notes": ["The couplings are from the energies of collinear orders, with the relaxed crystal held. 16 runs were made, in cells of up to 28 atoms. The k-meshes have 20 to 40 points.", "The Curie–Weiss temperature is much rougher than an ordering temperature, and can have the wrong sign where couplings compete.", "With the same couplings, quantum spins S would have mean-field and Curie–Weiss temperatures (S + 1)/S times as large as these classical ones.", "The remaining notes are on the crystal's structure and ground state.", "A partly filled 5f shell has several states in r²SCAN, and a calculation can end in one that is up to 0.1 eV per atom above the lowest, with another gap and another ranking of the magnetic orders.", "The ground state's moments on uranium are the spins alone, without the orbital moments that spin–orbit coupling brings. The real moments on uranium, and their order, may be quite different, or they may vanish.", "r²SCAN puts the filled 5f levels of uranium too high and the empty ones too low, so the real gap may be much wider than r²SCAN's, as it was by 1.5 to 2 eV in our tests of three dioxides.", "With spin–orbit coupling a gap in r²SCAN is usually too narrow, so it needn't be nearer the real one than the gap without.", "r²SCAN can choose the wrong magnetic order, or give one to a crystal that really has none."], "caution": "Some of these results are doubtful; see the notes after them.", "values": {"neel_temperature_K": null}, "structure": {"cell": {"a": 4.31, "b": 4.426, "c": 13.584}, "sites": [["Ba", "4i", 0, 0, 0.353], ["U", "2a", 0, 0, 0], ["O", "2d", 0.5, 0, 0.5], ["O", "4i", 0, 0, 0.1616], ["N", "2b", 0, 0.5, 0.5]], "relaxed_in": "r²SCAN", "starting_structure": "a calculated one, made by putting other elements into a structure from the Materials Project or the Crystallography Open Database and relaxing it with the learned potential PET-OMat"}, "ground_state": {"method": "r²SCAN", "program": "dft", "energy_above_hull_meV_per_atom": 0, "magnetic_order": "antiferromagnetic"}, "notes_on_the_results": {"notes": ["Because of the f moments of U, none of the figures below is given as a value.", "They are fitted to E = −Σ J e·e over pairs of unit vectors, so a positive J favours parallel spins. There are 5 couplings, out to 8.6 Å, which take in those of longer bonds. Of the couplings, 1 is too small to tell from none, and taken as none. The fit misses the energies by 0.01 meV per spin, where those energies span 19 meV per spin. The spins are U 1.0 μB, by the orders' net moments. Spin–orbit coupling is left out, and the functional describes the f moments of U badly, so what follows may be far from the truth.", "The chief couplings in meV, each with the first atom's number of such neighbours and how their spins lie: U–U −8.5 (2 at 4.31 Å, opposed), −1.1 (2 at 4.43 Å, opposed), 0.00 (8 at 7.46 Å, half opposed), +0.40 (2 at 8.62 Å, parallel).", "All of one atom's couplings add up to: U +20.1 meV. In such a sum each counts as positive where it favours this order. In the model, parallel spins lie 19 meV per spin above this order, with the structure held.", "In the model this order is stable against every small turn, so no spiral, canting or other order lies lower.", "In a classical Monte Carlo (UppASD) it orders at 23 K, against 78 K in mean field. In one direction its order has next to no stiffness, since its layers or chains are hardly coupled or since couplings cancel, and a lone layer or chain of such spins never quite orders. So the Monte Carlo's figure is only an estimate: the temperature at which the order spreads across the finite sample that was simulated, or across one of its layers. Whether and where the real crystal orders would depend on its anisotropy and on quantum fluctuations, which are left out. The Curie–Weiss temperature is −71 K for these classical spins.", "Magnons, by UppASD's linear spin-wave theory without anisotropy: their band is 42 meV wide, and long waves travel at 26 km/s in the fastest direction. The long waves' speed in the slowest direction couldn't be settled."]}, "run_times": {"this_property": ["r²SCAN single point, 8 runs (14 atoms, spin-polarised): from 19 s (36 k-points) to 36 s (40 k-points) on 4 vCPUs (Intel Xeon), summing to 3.5 min.", "r²SCAN single point, 8 runs (28 atoms, spin-polarised): from 13 s (25 k-points) to 24 s (3×3×3 k-mesh) on 16 vCPUs, summing to 2.4 min.", "UppASD, classical Heisenberg Monte Carlo temperature scan with the model's ground state and spin waves (2 spins and 14 couplings per cell, supercells of some thousands of spins): 42 s on 16 vCPUs (AMD EPYC).", "Together these used 64 vCPU-minutes."]}}